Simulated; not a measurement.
{"material": "amorphous La₀.₇Sr₀.₃O₁.₃₅ on 4H-SiC", "family": "amorphous insulators on GaN and silicon carbide", "design": {"channel": "4H-SiC", "host": "La", "guest": "Sr", "share": 0.3, "nitrogen": 0}, "what": "one periodic stack of amorphous La₀.₇Sr₀.₃O₁.₃₅ and 4H-SiC(0001), with two interfaces", "formula": "La26Sr11C120H24O62Si120", "method": "Quenched from the melt with the learned potential PET-MAD, and partly relaxed in r²SCAN with the channel's inner planes held. The barriers use this stack's line-up, HSE06 edges for the channel, and dielectric-dependent PBE0 edges for the vibrating glass. The channel is two mirrored halves, whose backs are capped with hydrogen and face each other across a gap.", "check_against_measurements": {"summary": "Barriers for holes were compared with 18 photoemission values from three groups, mostly of simple oxides on GaN. A change of insulator within one group's values was 0.63 eV off, against 1.03 eV for predicting no change, but among the metal oxides alone it was hardly better than predicting no change. Barriers for electrons failed the same check (1.6 eV off, no better than no change), and oxynitrides, the interface's own dipole and the other properties are unchecked.", "properties": {"barrier for holes": {"bar": "missed, with an error in a change of 0.63 eV, where 0.5 was allowed and predicting no change gives 1.03", "least_change_taken_as_resolved": "0.65 eV"}}, "failed": {"barrier for electrons": "an error in a change of 1.63 eV, against a bar of 0.50 and 1.60 for predicting no change"}}, "known_limit": "Against 12 measured cases on GaN and SiC, ten of this method's conduction edges were within about 0.8 eV, as often high as low. MgO's was about 3 eV too low, and that of an oxide of Al and Ti 1.5 eV too high. So a change in the barrier for electrons between insulators was no better than predicting none.", "caveats": ["By our own rule, a cell is partly crystallised if its cations' strongest Bragg peak is over half a perfect crystal's. Glassy ones have 0.15 to 0.4 of it, and some lie between.", "The hybrid's gaps of these glasses can miss those of real films by about 2 eV either way. Silica's is 9.9 eV against a measured 8.9 (Afanas'ev and Stesmans, 2000), and MgO's barriers on GaN are 2.3 eV for holes and 0.1 for electrons, against a measured 1.2 and 2.8 (Supardan and colleagues, 2019)."], "quench_ps": 13.8, "partly_crystallised": false, "strongest_bragg_peak_of_the_cations": 0.409, "barriers_ev": {"electrons": -0.241, "holes": 1.865}, "r2scan_gap_at_one_k_point_ev": 1.854, "largest_force_left_ev_angstrom": 0.325, "structure_from_learned_potential": {"lattice_angstrom": [[9.228, 5.328, 0.0], [-9.228, 5.328, 0.0], [0.0, 0.0, 47.799]], "sites_fractional": [["Si", 0.9952, 0.5009, 0.575], ["Si", 0.1677, 0.834, 0.5759], ["Si", 0.0031, 0.0064, 0.5731], ["Si", 0.1689, 0.3349, 0.5758], ["Si", 0.3388, 0.6691, 0.5749], ["Si", 0.3349, 0.1647, 0.5741], ["Si", 0.5002, 0.4954, 0.5744], ["Si", 0.6712, 0.8389, 0.573], ["Si", 0.5075, 0.9998, 0.5718], ["Si", 0.6673, 0.3283, 0.5738], ["Si", 0.8326, 0.6682, 0.5746], ["Si", 0.8357, 0.1688, 0.5664], ["C", 0.1676, 0.6667, 0.562], ["C", 0.3358, 0.9983, 0.5609], ["C", 0.1705, 0.1705, 0.5606], ["C", 0.3348, 0.4998, 0.5614], ["C", 0.5026, 0.8321, 0.5595], ["C", 0.5012, 0.3312, 0.5606], ["C", 0.6658, 0.6671, 0.5611], ["C", 0.836, 0.0011, 0.5585], ["C", 0.6685, 0.1671, 0.5578], ["C", 0.8314, 0.5008, 0.5606], ["C", 0.0014, 0.8354, 0.5613], ["C", 0.0045, 0.338, 0.5605], ["Si", 0.1668, 0.6669, 0.5218], ["Si", 0.3331, 0.9993, 0.5212], ["Si", 0.1678, 0.1678, 0.5211], ["Si", 0.3335, 0.4998, 0.5215], ["Si", 0.4998, 0.8323, 0.5205], ["Si", 0.5001, 0.3331, 0.5211], ["Si", 0.6661, 0.6663, 0.5212], ["Si", 0.8335, 0.9996, 0.5195], ["Si", 0.6666, 0.1669, 0.5193], ["Si", 0.833, 0.5006, 0.5212], ["Si", 0.0005, 0.8334, 0.5214], ["Si", 0.0015, 0.3348, 0.5205], ["C", 0.1667, 0.5, 0.5076], ["C", 0.3333, 0.8333, 0.5076], ["C", 0.1667, 1.0, 0.5076], ["C", 0.3333, 0.3333, 0.5076], ["C", 0.5, 0.6667, 0.5076], ["C", 0.5, 0.1667, 0.5076], ["C", 0.6667, 0.5, 0.5076], ["C", 0.8333, 0.8333, 0.5076], ["C", 0.6667, 1.0, 0.5076], ["C", 0.8333, 0.3333, 0.5076], ["C", 0.0, 0.6667, 0.5076], ["C", 0.0, 0.1667, 0.5076], ["Si", 0.1667, 0.5, 0.468], ["Si", 0.3333, 0.8333, 0.468], ["Si", 0.1667, 1.0, 0.468], ["Si", 0.3333, 0.3333, 0.468], ["Si", 0.5, 0.6667, 0.468], ["Si", 0.5, 0.1667, 0.468], ["Si", 0.6667, 0.5, 0.468], ["Si", 0.8333, 0.8333, 0.468], ["Si", 0.6667, 1.0, 0.468], ["Si", 0.8333, 0.3333, 0.468], ["Si", 0.0, 0.6667, 0.468], ["Si", 0.0, 0.1667, 0.468], ["C", 0.1667, 0.6667, 0.4548], ["C", 0.3333, 0.0, 0.4548], ["C", 0.1667, 0.1667, 0.4548], ["C", 0.3333, 0.5, 0.4548], ["C", 0.5, 0.8333, 0.4548], ["C", 0.5, 0.3333, 0.4548], ["C", 0.6667, 0.6667, 0.4548], ["C", 0.8333, 0.0, 0.4548], ["C", 0.6667, 0.1667, 0.4548], ["C", 0.8333, 0.5, 0.4548], ["C", 0.0, 0.8333, 0.4548], ["C", 0.0, 0.3333, 0.4548], ["Si", 0.1667, 0.6667, 0.4153], ["Si", 0.3333, 0.0, 0.4153], ["Si", 0.1667, 0.1667, 0.4153], ["Si", 0.3333, 0.5, 0.4153], ["Si", 0.5, 0.8333, 0.4153], ["Si", 0.5, 0.3333, 0.4153], ["Si", 0.6667, 0.6667, 0.4153], ["Si", 0.8333, 0.0, 0.4153], ["Si", 0.6667, 0.1667, 0.4153], ["Si", 0.8333, 0.5, 0.4153], ["Si", 0.0, 0.8333, 0.4153], ["Si", 0.0, 0.3333, 0.4153], ["C", 1.0, 0.5, 0.4022], ["C", 0.1667, 0.8333, 0.4022], ["C", 0.0, 0.0, 0.4022], ["C", 0.1667, 0.3333, 0.4022], ["C", 0.3333, 0.6667, 0.4022], ["C", 0.3333, 0.1667, 0.4022], ["C", 0.5, 0.5, 0.4022], ["C", 0.6667, 0.8333, 0.4022], ["C", 0.5, 1.0, 0.4022], ["C", 0.6667, 0.3333, 0.4022], ["C", 0.8333, 0.6667, 0.4022], ["C", 0.8333, 0.1667, 0.4022], ["Si", 1.0, 0.5, 0.3626], ["Si", 0.1667, 0.8333, 0.3626], ["Si", 0.0, 0.0, 0.3626], ["Si", 0.1667, 0.3333, 0.3626], ["Si", 0.3333, 0.6667, 0.3626], ["Si", 0.3333, 0.1667, 0.3626], ["Si", 0.5, 0.5, 0.3626], ["Si", 0.6667, 0.8333, 0.3626], ["Si", 0.5, 1.0, 0.3626], ["Si", 0.6667, 0.3333, 0.3626], ["Si", 0.8333, 0.6667, 0.3626], ["Si", 0.8333, 0.1667, 0.3626], ["C", 0.1667, 0.6667, 0.3494], ["C", 0.3333, 0.0, 0.3494], ["C", 0.1667, 0.1667, 0.3494], ["C", 0.3333, 0.5, 0.3494], ["C", 0.5, 0.8333, 0.3494], ["C", 0.5, 0.3333, 0.3494], ["C", 0.6667, 0.6667, 0.3494], ["C", 0.8333, 0.0, 0.3494], ["C", 0.6667, 0.1667, 0.3494], ["C", 0.8333, 0.5, 0.3494], ["C", 0.0, 0.8333, 0.3494], ["C", 0.0, 0.3333, 0.3494], ["H", 0.1667, 0.6667, 0.327], ["H", 0.3333, 0.0, 0.327], ["H", 0.1667, 0.1667, 0.327], ["H", 0.3333, 0.5, 0.327], ["H", 0.5, 0.8333, 0.327], ["H", 0.5, 0.3333, 0.327], ["H", 0.6667, 0.6667, 0.327], ["H", 0.8333, 0.0, 0.327], ["H", 0.6667, 0.1667, 0.327], ["H", 0.8333, 0.5, 0.327], ["H", 0.0, 0.8333, 0.327], ["H", 0.0, 0.3333, 0.327], ["Si", 0.9974, 0.5019, 0.9999], ["Si", 0.169, 0.8319, 0.9982], ["Si", 0.0009, 0.0012, 0.9988], ["Si", 0.1681, 0.3351, 0.9994], ["Si", 0.3296, 0.6646, 0.9994], ["Si", 0.3317, 0.1652, 0.9984], ["Si", 0.5, 0.5043, 0.9998], ["Si", 0.6782, 0.8364, 0.999], ["Si", 0.5031, 0.0013, 0.9983], ["Si", 0.6619, 0.3372, 0.9991], ["Si", 0.8312, 0.665, 0.0117], ["Si", 0.8363, 0.1683, 0.9991], ["C", 0.1651, 0.6671, 0.0131], ["C", 0.3338, 0.9993, 0.0119], ["C", 0.1667, 0.1665, 0.0124], ["C", 0.3332, 0.5009, 0.0131], ["C", 0.5037, 0.833, 0.0112], ["C", 0.4961, 0.3342, 0.0126], ["C", 0.6651, 0.6669, 0.0147], ["C", 0.8374, 0.0033, 0.0132], ["C", 0.6681, 0.1704, 0.0118], ["C", 0.8306, 0.4971, 0.0144], ["C", 0.0012, 0.8335, 0.0126], ["C", 0.0012, 0.3361, 0.0125], ["Si", 0.1671, 0.667, 0.0525], ["Si", 0.3338, 0.9998, 0.0519], ["Si", 0.1667, 0.1671, 0.0522], ["Si", 0.3328, 0.4997, 0.0525], ["Si", 0.5008, 0.8337, 0.0517], ["Si", 0.4984, 0.3326, 0.0523], ["Si", 0.6649, 0.6667, 0.0541], ["Si", 0.8341, 0.0013, 0.0525], ["Si", 0.6665, 0.1669, 0.0519], ["Si", 0.8327, 0.4979, 0.054], ["Si", 0.0018, 0.835, 0.0534], ["Si", 0.0006, 0.3338, 0.0523], ["C", 0.1667, 0.5, 0.0657], ["C", 0.3333, 0.8333, 0.0657], ["C", 0.1667, 1.0, 0.0657], ["C", 0.3333, 0.3333, 0.0657], ["C", 0.5, 0.6667, 0.0657], ["C", 0.5, 0.1667, 0.0657], ["C", 0.6667, 0.5, 0.0657], ["C", 0.8333, 0.8333, 0.0657], ["C", 0.6667, 1.0, 0.0657], ["C", 0.8333, 0.3333, 0.0657], ["C", 0.0, 0.6667, 0.0657], ["C", 0.0, 0.1667, 0.0657], ["Si", 0.1667, 0.5, 0.1054], ["Si", 0.3333, 0.8333, 0.1054], ["Si", 0.1667, 1.0, 0.1054], ["Si", 0.3333, 0.3333, 0.1054], ["Si", 0.5, 0.6667, 0.1054], ["Si", 0.5, 0.1667, 0.1054], ["Si", 0.6667, 0.5, 0.1054], ["Si", 0.8333, 0.8333, 0.1054], ["Si", 0.6667, 1.0, 0.1054], ["Si", 0.8333, 0.3333, 0.1054], ["Si", 0.0, 0.6667, 0.1054], ["Si", 0.0, 0.1667, 0.1054], ["C", 0.1667, 0.6667, 0.1185], ["C", 0.3333, 0.0, 0.1185], ["C", 0.1667, 0.1667, 0.1185], ["C", 0.3333, 0.5, 0.1185], ["C", 0.5, 0.8333, 0.1185], ["C", 0.5, 0.3333, 0.1185], ["C", 0.6667, 0.6667, 0.1185], ["C", 0.8333, 0.0, 0.1185], ["C", 0.6667, 0.1667, 0.1185], ["C", 0.8333, 0.5, 0.1185], ["C", 0.0, 0.8333, 0.1185], ["C", 0.0, 0.3333, 0.1185], ["Si", 0.1667, 0.6667, 0.158], ["Si", 0.3333, 0.0, 0.158], ["Si", 0.1667, 0.1667, 0.158], ["Si", 0.3333, 0.5, 0.158], ["Si", 0.5, 0.8333, 0.158], ["Si", 0.5, 0.3333, 0.158], ["Si", 0.6667, 0.6667, 0.158], ["Si", 0.8333, 0.0, 0.158], ["Si", 0.6667, 0.1667, 0.158], ["Si", 0.8333, 0.5, 0.158], ["Si", 0.0, 0.8333, 0.158], ["Si", 0.0, 0.3333, 0.158], ["C", 1.0, 0.5, 0.1711], ["C", 0.1667, 0.8333, 0.1711], ["C", 0.0, 0.0, 0.1711], ["C", 0.1667, 0.3333, 0.1711], ["C", 0.3333, 0.6667, 0.1711], ["C", 0.3333, 0.1667, 0.1711], ["C", 0.5, 0.5, 0.1711], ["C", 0.6667, 0.8333, 0.1711], ["C", 0.5, 1.0, 0.1711], ["C", 0.6667, 0.3333, 0.1711], ["C", 0.8333, 0.6667, 0.1711], ["C", 0.8333, 0.1667, 0.1711], ["Si", 1.0, 0.5, 0.2107], ["Si", 0.1667, 0.8333, 0.2107], ["Si", 0.0, 0.0, 0.2107], ["Si", 0.1667, 0.3333, 0.2107], ["Si", 0.3333, 0.6667, 0.2107], ["Si", 0.3333, 0.1667, 0.2107], ["Si", 0.5, 0.5, 0.2107], ["Si", 0.6667, 0.8333, 0.2107], ["Si", 0.5, 1.0, 0.2107], ["Si", 0.6667, 0.3333, 0.2107], ["Si", 0.8333, 0.6667, 0.2107], ["Si", 0.8333, 0.1667, 0.2107], ["C", 0.1667, 0.6667, 0.2239], ["C", 0.3333, 0.0, 0.2239], ["C", 0.1667, 0.1667, 0.2239], ["C", 0.3333, 0.5, 0.2239], ["C", 0.5, 0.8333, 0.2239], ["C", 0.5, 0.3333, 0.2239], ["C", 0.6667, 0.6667, 0.2239], ["C", 0.8333, 0.0, 0.2239], ["C", 0.6667, 0.1667, 0.2239], ["C", 0.8333, 0.5, 0.2239], ["C", 0.0, 0.8333, 0.2239], ["C", 0.0, 0.3333, 0.2239], ["H", 0.1667, 0.6667, 0.2463], ["H", 0.3333, 0.0, 0.2463], ["H", 0.1667, 0.1667, 0.2463], ["H", 0.3333, 0.5, 0.2463], ["H", 0.5, 0.8333, 0.2463], ["H", 0.5, 0.3333, 0.2463], ["H", 0.6667, 0.6667, 0.2463], ["H", 0.8333, 0.0, 0.2463], ["H", 0.6667, 0.1667, 0.2463], ["H", 0.8333, 0.5, 0.2463], ["H", 0.0, 0.8333, 0.2463], ["H", 0.0, 0.3333, 0.2463], ["O", 0.3104, 0.6535, 0.9656], ["O", 0.5117, 0.5288, 0.9661], ["Sr", 0.9597, 0.3257, 0.8621], ["O", 0.5968, 0.0063, 0.6632], ["O", 0.3566, 0.5746, 0.8132], ["O", 0.5935, 0.9989, 0.9107], ["O", 0.4235, 0.4164, 0.7641], ["O", 0.1755, 0.9332, 0.8281], ["Sr", 0.7149, 0.8972, 0.6919], ["La", 0.9758, 0.8723, 0.64], ["O", 0.9758, 0.4896, 0.6086], ["O", 0.5392, 0.0064, 0.6049], ["Sr", 0.6975, 0.5226, 0.8768], ["O", 0.1651, 0.3393, 0.61], ["La", 0.5999, 0.8924, 0.8733], ["Sr", 0.048, 0.8655, 0.7787], ["La", 0.8778, 0.5394, 0.8135], ["O", 0.9753, 0.509, 0.9664], ["O", 0.508, 0.0047, 0.9642], ["O", 0.147, 0.2664, 0.84], ["O", 0.4842, 0.186, 0.8035], ["O", 0.46, 0.954, 0.8458], ["Sr", 0.5183, 0.7673, 0.9379], ["O", 0.9322, 0.3006, 0.9114], ["O", 0.8466, 0.1675, 0.965], ["Sr", 0.3668, 0.5027, 0.7178], ["O", 0.6663, 0.2993, 0.6067], ["O", 0.5989, 0.7324, 0.7321], ["La", 0.0892, 0.7634, 0.8739], ["O", 0.2832, 0.671, 0.7306], ["O", 0.5555, 0.9037, 0.785], ["O", 0.9236, 0.6209, 0.9071], ["O", 0.8843, 0.317, 0.6674], ["O", 0.0862, 0.3446, 0.7473], ["La", 0.3173, 0.2919, 0.6456], ["O", 0.7174, 0.0806, 0.722], ["O", 0.1992, 0.0112, 0.8898], ["O", 0.9567, 0.0023, 0.7224], ["Sr", 0.1571, 0.5264, 0.6389], ["La", 0.7087, 0.2302, 0.9326], ["Sr", 0.7685, 0.4714, 0.6395], ["La", 0.0019, 0.0124, 0.8388], ["O", 0.1909, 0.9739, 0.6668], ["Sr", 0.5808, 0.67, 0.7834], ["O", 0.7589, 0.3474, 0.8447], ["O", 0.3326, 0.1577, 0.6081], ["La", 0.0208, 0.1659, 0.9337], ["O", 0.5143, 0.2434, 0.9074], ["O", 0.5058, 0.2525, 0.662], ["O", 0.049, 0.7799, 0.7301], ["La", 0.6602, 0.1331, 0.8155], ["O", 0.6905, 0.8635, 0.6069], ["O", 0.2307, 0.3788, 0.9077], ["O", 0.7936, 0.3161, 0.7819], ["O", 0.6611, 0.3602, 0.9656], ["La", 0.556, 0.6766, 0.6369], ["O", 0.7943, 0.6434, 0.7747], ["La", 0.2185, 0.3386, 0.791], ["O", 0.005, 0.9905, 0.9649], ["Sr", 0.8669, 0.1091, 0.7614], ["La", 0.414, 0.3565, 0.9332], ["O", 0.4986, 0.4842, 0.6091], ["O", 0.0269, 0.0759, 0.7925], ["O", 0.1704, 0.3352, 0.9649], ["O", 0.3297, 0.1628, 0.9639], ["La", 0.5728, 0.3107, 0.7625], ["La", 0.7907, 0.1189, 0.6298], ["O", 0.1677, 0.8408, 0.6102], ["La", 0.8003, 0.6798, 0.7225], ["O", 0.1032, 0.5874, 0.844], ["La", 0.3368, 0.4858, 0.8637], ["La", 0.3929, 0.0091, 0.6381], ["La", 0.0485, 0.5537, 0.7428], ["La", 0.3839, 0.1405, 0.8539], ["O", 0.2271, 0.249, 0.6947], ["O", 0.3621, 0.5237, 0.6645], ["O", 0.0989, 0.6647, 0.7847], ["Sr", 0.8994, 0.7176, 0.9498], ["O", 0.8738, 0.7127, 0.8448], ["O", 0.3564, 0.6766, 0.609], ["O", 0.9936, 0.025, 0.6065], ["O", 0.9134, 0.051, 0.6612], ["O", 0.4433, 0.101, 0.7307], ["La", 0.1295, 0.5406, 0.9306], ["La", 0.0026, 0.2169, 0.6981], ["O", 0.7557, 0.7032, 0.6703], ["O", 0.2726, 0.7553, 0.9059], ["La", 0.2949, 0.76, 0.8151], ["O", 0.8054, 0.0568, 0.8478], ["O", 0.8262, 0.6718, 0.6088], ["La", 0.3368, 0.9781, 0.929], ["O", 0.7502, 0.4432, 0.7222], ["O", 0.4633, 0.3832, 0.8543], ["La", 0.6534, 0.2239, 0.6944], ["O", 0.5503, 0.6602, 0.8903], ["La", 0.4806, 0.8935, 0.7403], ["O", 0.1578, 0.8267, 0.9641], ["O", 0.7105, 0.8266, 0.9664], ["La", 0.1956, 0.0263, 0.7114]]}, "structure_after_r2scan": {"lattice_angstrom": [[9.228, 5.328, 0.0], [-9.228, 5.328, 0.0], [0.0, 0.0, 47.799]], "sites_fractional": [["Si", 0.9929, 0.4999, 0.5749], ["Si", 0.1661, 0.8332, 0.5761], ["Si", 0.0048, 0.0082, 0.5729], ["Si", 0.1694, 0.3358, 0.5755], ["Si", 0.3377, 0.669, 0.5745], ["Si", 0.3339, 0.1659, 0.5739], ["Si", 0.5001, 0.4962, 0.5745], ["Si", 0.6697, 0.8394, 0.5731], ["Si", 0.5028, 0.9978, 0.5721], ["Si", 0.6671, 0.3295, 0.5737], ["Si", 0.8324, 0.6698, 0.5748], ["Si", 0.836, 0.1685, 0.5628], ["C", 0.1661, 0.6658, 0.5621], ["C", 0.334, 0.9987, 0.561], ["C", 0.1706, 0.1716, 0.5603], ["C", 0.3348, 0.5004, 0.5612], ["C", 0.5015, 0.8328, 0.5595], ["C", 0.5013, 0.3318, 0.5607], ["C", 0.6656, 0.6681, 0.5613], ["C", 0.8358, 0.001, 0.5585], ["C", 0.6674, 0.1659, 0.5584], ["C", 0.8305, 0.5015, 0.5606], ["C", 0.001, 0.8362, 0.5614], ["C", 0.0031, 0.3371, 0.5605], ["Si", 0.1664, 0.667, 0.5219], ["Si", 0.3325, 0.9989, 0.5213], ["Si", 0.1683, 0.168, 0.521], ["Si", 0.3339, 0.4998, 0.5215], ["Si", 0.4994, 0.8321, 0.5206], ["Si", 0.5002, 0.3336, 0.5212], ["Si", 0.6657, 0.6662, 0.5214], ["Si", 0.8334, 0.9989, 0.5192], ["Si", 0.6658, 0.1665, 0.5191], ["Si", 0.8327, 0.5011, 0.5212], ["Si", 0.0008, 0.8336, 0.5215], ["Si", 0.002, 0.3353, 0.52], ["C", 0.1667, 0.5, 0.5076], ["C", 0.3333, 0.8333, 0.5076], ["C", 0.1667, 1.0, 0.5076], ["C", 0.3333, 0.3333, 0.5076], ["C", 0.5, 0.6667, 0.5076], ["C", 0.5, 0.1667, 0.5076], ["C", 0.6667, 0.5, 0.5076], ["C", 0.8333, 0.8333, 0.5076], ["C", 0.6667, 1.0, 0.5076], ["C", 0.8333, 0.3333, 0.5076], ["C", 0.0, 0.6667, 0.5076], ["C", 0.0, 0.1667, 0.5076], ["Si", 0.1667, 0.5, 0.468], ["Si", 0.3333, 0.8333, 0.468], ["Si", 0.1667, 1.0, 0.468], ["Si", 0.3333, 0.3333, 0.468], ["Si", 0.5, 0.6667, 0.468], ["Si", 0.5, 0.1667, 0.468], ["Si", 0.6667, 0.5, 0.468], ["Si", 0.8333, 0.8333, 0.468], ["Si", 0.6667, 1.0, 0.468], ["Si", 0.8333, 0.3333, 0.468], ["Si", 0.0, 0.6667, 0.468], ["Si", 0.0, 0.1667, 0.468], ["C", 0.1667, 0.6667, 0.4548], ["C", 0.3333, 0.0, 0.4548], ["C", 0.1667, 0.1667, 0.4548], ["C", 0.3333, 0.5, 0.4548], ["C", 0.5, 0.8333, 0.4548], ["C", 0.5, 0.3333, 0.4548], ["C", 0.6667, 0.6667, 0.4548], ["C", 0.8333, 0.0, 0.4548], ["C", 0.6667, 0.1667, 0.4548], ["C", 0.8333, 0.5, 0.4548], ["C", 0.0, 0.8333, 0.4548], ["C", 0.0, 0.3333, 0.4548], ["Si", 0.1667, 0.6667, 0.4153], ["Si", 0.3333, 0.0, 0.4153], ["Si", 0.1667, 0.1667, 0.4153], ["Si", 0.3333, 0.5, 0.4153], ["Si", 0.5, 0.8333, 0.4153], ["Si", 0.5, 0.3333, 0.4153], ["Si", 0.6667, 0.6667, 0.4153], ["Si", 0.8333, 0.0, 0.4153], ["Si", 0.6667, 0.1667, 0.4153], ["Si", 0.8333, 0.5, 0.4153], ["Si", 0.0, 0.8333, 0.4153], ["Si", 0.0, 0.3333, 0.4153], ["C", 1.0, 0.5, 0.4022], ["C", 0.1667, 0.8333, 0.4022], ["C", 0.0, 0.0, 0.4022], ["C", 0.1667, 0.3333, 0.4022], ["C", 0.3333, 0.6667, 0.4022], ["C", 0.3333, 0.1667, 0.4022], ["C", 0.5, 0.5, 0.4022], ["C", 0.6667, 0.8333, 0.4022], ["C", 0.5, 1.0, 0.4022], ["C", 0.6667, 0.3333, 0.4022], ["C", 0.8333, 0.6667, 0.4022], ["C", 0.8333, 0.1667, 0.4022], ["Si", 1.0, 0.5, 0.3626], ["Si", 0.1667, 0.8333, 0.3626], ["Si", 0.0, 0.0, 0.3626], ["Si", 0.1667, 0.3333, 0.3626], ["Si", 0.3333, 0.6667, 0.3626], ["Si", 0.3333, 0.1667, 0.3626], ["Si", 0.5, 0.5, 0.3626], ["Si", 0.6667, 0.8333, 0.3626], ["Si", 0.5, 1.0, 0.3626], ["Si", 0.6667, 0.3333, 0.3626], ["Si", 0.8333, 0.6667, 0.3626], ["Si", 0.8333, 0.1667, 0.3626], ["C", 0.1667, 0.6667, 0.3494], ["C", 0.3333, 0.0, 0.3494], ["C", 0.1667, 0.1667, 0.3494], ["C", 0.3333, 0.5, 0.3494], ["C", 0.5, 0.8333, 0.3494], ["C", 0.5, 0.3333, 0.3494], ["C", 0.6667, 0.6667, 0.3494], ["C", 0.8333, 0.0, 0.3494], ["C", 0.6667, 0.1667, 0.3494], ["C", 0.8333, 0.5, 0.3494], ["C", 0.0, 0.8333, 0.3494], ["C", 0.0, 0.3333, 0.3494], ["H", 0.1667, 0.6667, 0.327], ["H", 0.3333, 0.0, 0.327], ["H", 0.1667, 0.1667, 0.327], ["H", 0.3333, 0.5, 0.327], ["H", 0.5, 0.8333, 0.327], ["H", 0.5, 0.3333, 0.327], ["H", 0.6667, 0.6667, 0.327], ["H", 0.8333, 0.0, 0.327], ["H", 0.6667, 0.1667, 0.327], ["H", 0.8333, 0.5, 0.327], ["H", 0.0, 0.8333, 0.327], ["H", 0.0, 0.3333, 0.327], ["Si", 0.996, 0.4995, 0.0001], ["Si", 0.1614, 0.8269, 0.9996], ["Si", 0.9986, 0.0006, 0.9988], ["Si", 0.1637, 0.3319, 0.9987], ["Si", 0.3299, 0.6638, 0.9995], ["Si", 0.3294, 0.1652, 0.9988], ["Si", 0.4971, 0.4997, 0.999], ["Si", 0.6752, 0.8339, 0.9994], ["Si", 0.499, 0.9984, 0.9974], ["Si", 0.6609, 0.336, 0.9991], ["Si", 0.8297, 0.664, 0.012], ["Si", 0.8322, 0.166, 0.9997], ["C", 0.1643, 0.6646, 0.0134], ["C", 0.3306, 0.9972, 0.0116], ["C", 0.1645, 0.1655, 0.0125], ["C", 0.331, 0.4982, 0.0126], ["C", 0.5022, 0.8326, 0.0113], ["C", 0.4951, 0.3323, 0.0127], ["C", 0.6624, 0.6636, 0.0144], ["C", 0.8347, 0.0013, 0.0133], ["C", 0.6641, 0.1675, 0.0116], ["C", 0.8297, 0.4969, 0.0145], ["C", 0.998, 0.8333, 0.0136], ["C", 0.9983, 0.3335, 0.0128], ["Si", 0.167, 0.6662, 0.0525], ["Si", 0.3335, 0.9994, 0.0517], ["Si", 0.1661, 0.167, 0.052], ["Si", 0.3323, 0.4988, 0.052], ["Si", 0.5007, 0.834, 0.0516], ["Si", 0.4981, 0.3324, 0.0521], ["Si", 0.6641, 0.6658, 0.054], ["Si", 0.8338, 0.0011, 0.0524], ["Si", 0.6653, 0.1662, 0.0517], ["Si", 0.8326, 0.4978, 0.0541], ["Si", 0.0012, 0.8351, 0.0537], ["Si", 0.0005, 0.3334, 0.0522], ["C", 0.1667, 0.5, 0.0657], ["C", 0.3333, 0.8333, 0.0657], ["C", 0.1667, 1.0, 0.0657], ["C", 0.3333, 0.3333, 0.0657], ["C", 0.5, 0.6667, 0.0657], ["C", 0.5, 0.1667, 0.0657], ["C", 0.6667, 0.5, 0.0657], ["C", 0.8333, 0.8333, 0.0657], ["C", 0.6667, 1.0, 0.0657], ["C", 0.8333, 0.3333, 0.0657], ["C", 0.0, 0.6667, 0.0657], ["C", 0.0, 0.1667, 0.0657], ["Si", 0.1667, 0.5, 0.1054], ["Si", 0.3333, 0.8333, 0.1054], ["Si", 0.1667, 1.0, 0.1054], ["Si", 0.3333, 0.3333, 0.1054], ["Si", 0.5, 0.6667, 0.1054], ["Si", 0.5, 0.1667, 0.1054], ["Si", 0.6667, 0.5, 0.1054], ["Si", 0.8333, 0.8333, 0.1054], ["Si", 0.6667, 1.0, 0.1054], ["Si", 0.8333, 0.3333, 0.1054], ["Si", 0.0, 0.6667, 0.1054], ["Si", 0.0, 0.1667, 0.1054], ["C", 0.1667, 0.6667, 0.1185], ["C", 0.3333, 0.0, 0.1185], ["C", 0.1667, 0.1667, 0.1185], ["C", 0.3333, 0.5, 0.1185], ["C", 0.5, 0.8333, 0.1185], ["C", 0.5, 0.3333, 0.1185], ["C", 0.6667, 0.6667, 0.1185], ["C", 0.8333, 0.0, 0.1185], ["C", 0.6667, 0.1667, 0.1185], ["C", 0.8333, 0.5, 0.1185], ["C", 0.0, 0.8333, 0.1185], ["C", 0.0, 0.3333, 0.1185], ["Si", 0.1667, 0.6667, 0.158], ["Si", 0.3333, 0.0, 0.158], ["Si", 0.1667, 0.1667, 0.158], ["Si", 0.3333, 0.5, 0.158], ["Si", 0.5, 0.8333, 0.158], ["Si", 0.5, 0.3333, 0.158], ["Si", 0.6667, 0.6667, 0.158], ["Si", 0.8333, 0.0, 0.158], ["Si", 0.6667, 0.1667, 0.158], ["Si", 0.8333, 0.5, 0.158], ["Si", 0.0, 0.8333, 0.158], ["Si", 0.0, 0.3333, 0.158], ["C", 1.0, 0.5, 0.1711], ["C", 0.1667, 0.8333, 0.1711], ["C", 0.0, 0.0, 0.1711], ["C", 0.1667, 0.3333, 0.1711], ["C", 0.3333, 0.6667, 0.1711], ["C", 0.3333, 0.1667, 0.1711], ["C", 0.5, 0.5, 0.1711], ["C", 0.6667, 0.8333, 0.1711], ["C", 0.5, 1.0, 0.1711], ["C", 0.6667, 0.3333, 0.1711], ["C", 0.8333, 0.6667, 0.1711], ["C", 0.8333, 0.1667, 0.1711], ["Si", 1.0, 0.5, 0.2107], ["Si", 0.1667, 0.8333, 0.2107], ["Si", 0.0, 0.0, 0.2107], ["Si", 0.1667, 0.3333, 0.2107], ["Si", 0.3333, 0.6667, 0.2107], ["Si", 0.3333, 0.1667, 0.2107], ["Si", 0.5, 0.5, 0.2107], ["Si", 0.6667, 0.8333, 0.2107], ["Si", 0.5, 1.0, 0.2107], ["Si", 0.6667, 0.3333, 0.2107], ["Si", 0.8333, 0.6667, 0.2107], ["Si", 0.8333, 0.1667, 0.2107], ["C", 0.1667, 0.6667, 0.2239], ["C", 0.3333, 0.0, 0.2239], ["C", 0.1667, 0.1667, 0.2239], ["C", 0.3333, 0.5, 0.2239], ["C", 0.5, 0.8333, 0.2239], ["C", 0.5, 0.3333, 0.2239], ["C", 0.6667, 0.6667, 0.2239], ["C", 0.8333, 0.0, 0.2239], ["C", 0.6667, 0.1667, 0.2239], ["C", 0.8333, 0.5, 0.2239], ["C", 0.0, 0.8333, 0.2239], ["C", 0.0, 0.3333, 0.2239], ["H", 0.1667, 0.6667, 0.2463], ["H", 0.3333, 0.0, 0.2463], ["H", 0.1667, 0.1667, 0.2463], ["H", 0.3333, 0.5, 0.2463], ["H", 0.5, 0.8333, 0.2463], ["H", 0.5, 0.3333, 0.2463], ["H", 0.6667, 0.6667, 0.2463], ["H", 0.8333, 0.0, 0.2463], ["H", 0.6667, 0.1667, 0.2463], ["H", 0.8333, 0.5, 0.2463], ["H", 0.0, 0.8333, 0.2463], ["H", 0.0, 0.3333, 0.2463], ["O", 0.3186, 0.658, 0.9657], ["O", 0.508, 0.5159, 0.965], ["Sr", 0.9412, 0.3269, 0.8628], ["O", 0.5837, 0.018, 0.6634], ["O", 0.3506, 0.5816, 0.815], ["O", 0.6907, 0.009, 0.9102], ["O", 0.4082, 0.4294, 0.7636], ["O", 0.1727, 0.9333, 0.8297], ["Sr", 0.6964, 0.9071, 0.6924], ["La", 0.9582, 0.8797, 0.6401], ["O", 0.9697, 0.4812, 0.6082], ["O", 0.528, 0.0048, 0.6055], ["Sr", 0.6867, 0.555, 0.8733], ["O", 0.1659, 0.3457, 0.6096], ["La", 0.6154, 0.9025, 0.8702], ["Sr", 0.0234, 0.8579, 0.781], ["La", 0.8676, 0.5369, 0.8133], ["O", 0.9734, 0.5032, 0.9668], ["O", 0.4982, 0.9977, 0.9627], ["O", 0.1432, 0.2792, 0.8393], ["O", 0.4833, 0.2209, 0.8049], ["O", 0.4605, 0.9668, 0.8477], ["Sr", 0.5258, 0.7848, 0.9369], ["O", 0.9267, 0.3196, 0.9124], ["O", 0.8355, 0.1618, 0.9656], ["Sr", 0.347, 0.5108, 0.7169], ["O", 0.6677, 0.2981, 0.6066], ["O", 0.5808, 0.7394, 0.7325], ["La", 0.0699, 0.7658, 0.8744], ["O", 0.2586, 0.6791, 0.7258], ["O", 0.5149, 0.9026, 0.7858], ["O", 0.8847, 0.6556, 0.9053], ["O", 0.8604, 0.3206, 0.6669], ["O", 0.0696, 0.3544, 0.7464], ["La", 0.3044, 0.2951, 0.6452], ["O", 0.6902, 0.0823, 0.7234], ["O", 0.1686, 0.012, 0.8904], ["O", 0.935, 0.0138, 0.7212], ["Sr", 0.157, 0.5392, 0.638], ["La", 0.6957, 0.2189, 0.9328], ["Sr", 0.7554, 0.4721, 0.6396], ["La", 0.007, 0.0292, 0.838], ["O", 0.1751, 0.9813, 0.667], ["Sr", 0.5648, 0.6789, 0.7832], ["O", 0.7436, 0.3531, 0.8454], ["O", 0.3288, 0.1604, 0.6079], ["La", 0.987, 0.1485, 0.9326], ["O", 0.4781, 0.1848, 0.9098], ["O", 0.4954, 0.2597, 0.6614], ["O", 0.0279, 0.7918, 0.732], ["La", 0.6409, 0.1413, 0.8148], ["O", 0.6915, 0.869, 0.6069], ["O", 0.2185, 0.3817, 0.9086], ["O", 0.7858, 0.3225, 0.7821], ["O", 0.6651, 0.3603, 0.9656], ["La", 0.5506, 0.68, 0.6364], ["O", 0.7614, 0.6214, 0.7741], ["La", 0.2053, 0.3502, 0.7904], ["O", 0.0013, 0.9907, 0.9648], ["Sr", 0.8572, 0.1197, 0.7609], ["La", 0.3979, 0.3479, 0.9307], ["O", 0.4999, 0.4864, 0.6092], ["O", 0.0267, 0.0853, 0.7912], ["O", 0.1582, 0.3284, 0.9643], ["O", 0.3267, 0.1657, 0.9644], ["La", 0.5667, 0.3338, 0.7634], ["La", 0.7677, 0.1302, 0.6297], ["O", 0.1654, 0.8374, 0.6104], ["La", 0.7828, 0.6869, 0.7217], ["O", 0.082, 0.5876, 0.8449], ["La", 0.3188, 0.4885, 0.8649], ["La", 0.3766, 0.0106, 0.6381], ["La", 0.0263, 0.5578, 0.7421], ["La", 0.3765, 0.1386, 0.8596], ["O", 0.2092, 0.2571, 0.6938], ["O", 0.3555, 0.5309, 0.6639], ["O", 0.0929, 0.6708, 0.7847], ["Sr", 0.8662, 0.7008, 0.9512], ["O", 0.86, 0.7282, 0.8399], ["O", 0.3559, 0.678, 0.6085], ["O", 0.9979, 0.0325, 0.606], ["O", 0.8913, 0.0577, 0.66], ["O", 0.4241, 0.1128, 0.7312], ["La", 0.1343, 0.534, 0.9327], ["La", 0.9851, 0.2252, 0.6965], ["O", 0.7475, 0.714, 0.671], ["O", 0.246, 0.7565, 0.9068], ["La", 0.2845, 0.7689, 0.8169], ["O", 0.8057, 0.0696, 0.8425], ["O", 0.827, 0.6748, 0.609], ["La", 0.2922, 0.9677, 0.9324], ["O", 0.7514, 0.4564, 0.7213], ["O", 0.4378, 0.3709, 0.87], ["La", 0.6337, 0.2302, 0.6953], ["O", 0.5387, 0.6722, 0.8876], ["La", 0.4533, 0.8984, 0.7402], ["O", 0.1345, 0.8126, 0.966], ["O", 0.705, 0.8196, 0.9669], ["La", 0.1777, 0.0362, 0.7121]]}, "definitions": "The barrier for holes is the channel's valence edge less the insulator's, and that for electrons is the insulator's conduction edge less the channel's. By our own rule, the glass's valence edge passes over one filled level for every 20 anions, which in oxides usually puts it 0.2 to 0.7 eV under the highest, and with nitrogen can put it further. Its conduction edge passes over up to as many empty levels that are spread over fewer than ten atoms.", "run_times": ["r²SCAN and HSE06 on the channel's crystal (8 atoms): 8 s on 16 vCPUs (Intel Xeon).", "melt, quench and vibrations of the glass with PET-MAD, 6 runs (94 atoms): 1,243 to 1,308 s each on 4 vCPUs (AMD EPYC).", "r²SCAN relaxation of the glass in the DFT code, 6 runs (94 atoms): 327 to 1,416 s each on 16 vCPUs (Intel Xeon).", "levels of the glass in the DFT code, once with HSE06 and twice with dielectric-dependent PBE0, 6 runs (94 atoms): 475 to 871 s each on 16 vCPUs (Intel Xeon).", "melt and quench of the insulator on the channel with PET-MAD, 10 runs (267 atoms): 1,314 to 2,033 s each on 16 vCPUs (AMD EPYC).", "r²SCAN relaxation of the stack in the DFT code, 10 runs (363 atoms): 246 to 812 s each on 16 vCPUs (Intel Xeon)."]}